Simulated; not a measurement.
{"formula": "ZrTi12Sn3", "space_group": "Pmmm", "property": "relaxed structure and formation energy", "method": {"name": "r²SCAN", "program": "dft", "known_error": "On alloys and other crystals with few anions or none in our tests, it missed measured formation enthalpies by 0.05 eV per atom and volumes by 1.5% on average. Its competing phases and elements may have used any of our builds. Put on one zero, their energies agreed within 0.13 meV per atom in nine of ten, but about one magnetic run in fifty ended in another state."}, "notes": ["A learned potential took the relaxation's first steps, and DFT finished it. No distortion of lower symmetry was looked for, except any that an order of spins or orbitals brings, so the crystal may be unstable against one.", "The values with spin–orbit coupling rest on a further run, with no atom moved and the spins started along c. All the others leave it out.", "The hull is built from a list of measured and predicted phases of these elements, in the same method. Most of those were relaxed by a learned potential and then loosely by DFT, which in a few left the potential's cell as it was.", "In our tests the cohesive energies of 22 transition metals missed by 0.4 eV per atom on average, and a compound carries its elements' errors in proportion.", "The states at the Fermi level are averaged over about 0.1 eV.", "A label such as Ti1 counts that element's sites, in the structure's order.", "Our list of phases has no other structure of this formula, so none was compared.", "r²SCAN puts grey tin, the reference for Sn, about 0.1 eV per atom too far below white tin, the metal (against the real difference in Mehl et al., arXiv:2010.07168). So a metal's formation energy can be about 0.1 eV too high for each Sn atom, as our fit to measured intermetallics also finds, with a wide scatter. That changes its energy above the hull only where elemental Sn is a competing phase.", "r²SCAN can give a metal moments that are too large, or that the real one lacks, and can choose the wrong order."], "caution": "Some of these results are doubtful; see the notes after them.", "structure": {"cell": {"a": 5.294, "b": 5.297, "c": 10.458}, "sites": [["Zr", "1a", 0, 0, 0], ["Ti", "2k", 0.2522, 0.5, 0], ["Ti", "2l", 0.2471, 0.5, 0.5], ["Ti", "2s", 0.5, 0, 0.1317], ["Ti", "2s", 0.5, 0, 0.3773], ["Ti", "4u", 0, 0.2569, 0.2467], ["Sn", "1c", 0, 0, 0.5], ["Sn", "2t", 0.5, 0.5, 0.2533]], "relaxed_in": "r²SCAN", "before_relaxation": {"source": "a calculated one from the Alexandria database", "space_group": "Pmmm", "cell": {"a": 5.252, "b": 5.254, "c": 10.497}, "sites": [["Zr", "1a", 0, 0, 0], ["Ti", "2k", 0.2483, 0.5, 0], ["Ti", "2l", 0.2485, 0.5, 0.5], ["Ti", "2s", 0.5, 0, 0.1306], ["Ti", "2s", 0.5, 0, 0.3812], ["Ti", "4u", 0, 0.2504, 0.2486], ["Sn", "1c", 0, 0, 0.5], ["Sn", "2t", 0.5, 0.5, 0.2527]]}}, "values": {"formation_energy_eV_per_atom": -0.206, "energy_above_hull_meV_per_atom": 69, "cohesive_energy_eV_per_atom": 4.69, "band_gap_eV": 0.0, "states_at_fermi_level_per_eV_per_atom": 0.97, "unenhanced_sommerfeld_coefficient_mJ_per_K2_per_mol_of_atoms": 2.29, "density_g_per_cm3": 5.79, "volume_Å3_per_atom": 18.33, "magnetic_order": "antiferromagnetic", "kind_of_order_is_decided_in_this_method": false, "net_moment_μB_per_formula_unit": 0.0, "formation_energy_with_spin_orbit_eV_per_atom": -0.207, "band_gap_with_spin_orbit_eV": 0.0, "states_at_fermi_level_with_spin_orbit_per_eV_per_atom": 0.98, "dimensions_of_bonding": 3, "is_polar": false, "nearest_neighbours_Å": {"Ti–Ti": 2.57, "Ti–Sn": 2.91, "Zr–Ti": 2.92}, "neighbours": {"Zr": "12 Ti (4 at 2.92, 4 at 2.97 and 4 at 2.98 Å) [icosahedron]", "Ti1 and Ti3": "10 Ti (2 at 2.57 to 2.75 and 8 at 3.18 to 3.26 Å), 2 Sn at 2.94 to 2.96 Å and 2 Zr at 2.97 to 2.98 Å", "Ti2 and Ti4": "10 Ti (2 at 2.57 to 2.68 and 8 at 3.22 to 3.27 Å) and 4 Sn at 2.91 to 2.95 Å", "Ti5": "10 Ti (2 at 2.58 to 2.72 and 8 at 3.18 to 3.27 Å), 1 Zr at 2.92 Å and 3 Sn (2 at 2.94 and 1 at 2.98 Å)", "Sn1 and Sn2": "12 Ti at 2.91 to 2.98 Å [icosahedron]"}, "lowest_mixture_of_other_formulas": [{"formula": "Ti3Sn", "space_group": "Pm-3n", "share_of_atoms": 0.5, "formation_energy_eV_per_atom": -0.344, "structure_is_by_analogy": true}, {"formula": "ZrTi2Sn", "space_group": "Cmcm", "share_of_atoms": 0.25, "formation_energy_eV_per_atom": -0.413, "structure_is_by_analogy": true}, {"formula": "Ti", "share_of_atoms": 0.25}], "energy_above_that_mixture_meV_per_atom": 69}, "notes_on_the_results": {"notes": ["The formation energy is relative to ω-Zr (lower in r²SCAN than its usual form), ω-Ti (lower in r²SCAN than its usual form) and grey Sn.", "The magnetic order is undecided, since the lowest states are too close to rank with confidence."]}, "run_times": {"relaxation_and_ground_state": ["The learned potential PET-MAD, first guess at the structure, which DFT may not use (16 atoms): 11 s on 4 vCPUs (Intel Xeon).", "r²SCAN single point, 2 runs (16 atoms): 28 s (36 k-points, spin-polarised) and 28 s (144 k-points, light settings) on 4 vCPUs (Intel Xeon).", "r²SCAN single point, 55 runs (spin-polarised): from 9 s (16 atoms, 144 k-points, light settings) to 11 min (32 atoms, 72 k-points, light settings) on 16 vCPUs, summing to 56 min.", "r²SCAN relaxation, 7 runs (spin-polarised): from 26 s (16 atoms, 144 k-points, 2 steps) to 4.1 min (32 atoms, 64 k-points, 5 steps) on 16 vCPUs, summing to 12 min.", "r²SCAN single point, 12 runs (spin-polarised, light settings): from 43 s (16 atoms, 144 k-points) to 5.2 min (32 atoms, 64 k-points) on 16 vCPUs, summing to 22 min.", "r²SCAN single point with band energies (32 atoms, 160 k-points, bands at 118 k-points, spin-polarised): 1.9 min on 16 vCPUs (AMD EPYC).", "r²SCAN single point with density of states (32 atoms, 36 k-points, 288-point k-mesh for the density of states, spin-polarised): 80 s on 16 vCPUs (AMD EPYC).", "r²SCAN+SOC single point with density of states (32 atoms, 36 k-points, 288-point k-mesh for the density of states): 6.6 min on 16 vCPUs (Intel Xeon).", "Together these used 26 vCPU-hours."]}}